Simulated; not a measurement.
{"formula": "LuTe3", "space_group": "Cmcm", "property": "optical response and colour of a metal", "method": {"name": "r²SCAN+rVV10", "program": "dft", "known_error": "In our tests on 21 metals, its reflectance near 633 nm missed the measured one by 4 percentage points in the median, but by 19 to 28 in copper, TiN and AuAl₂, and in an earlier test by 38 in VN."}, "notes": ["The spectrum is that of independent particles, without local fields or spin–orbit coupling. The free electrons' damping isn't calculated, but taken as 0.1 eV. The transitions between bands are smeared by 0.1 eV, and their lifetimes, which would smooth peaks and dips, are left out.", "Local fields would change ε most for light polarised perpendicular to its layers.", "The lowest plasmon is taken as the first energy at which ε₁ rises through zero with an ε₂ under 2, or under 5 if that zero is sharp. The strongest peak of energy loss can lie far higher. Over 8 eV ε₁ often grazes zero, so the plasmon can be many eV wide, and another zero could have counted. Its energy hasn't been tested against measurement."], "structure": {"cell": {"a": 4.223, "b": 25.357, "c": 4.346}, "sites": [["Lu", "4c", 0, 0.1709, 0.25], ["Te", "4c", 0, 0.2937, 0.25], ["Te", "4c", 0, 0.5737, 0.25], ["Te", "4c", 0, 0.9262, 0.25]], "relaxed_in": "r²SCAN+rVV10", "starting_structure": "a calculated one from the Materials Project"}, "values": {"unscreened_plasma_energy_of_free_electrons_eV": 6.09, "least_unscreened_plasma_energy_over_polarisations_eV": 0.64, "polarisation_of_plasmon_and_onset": "along c", "lowest_plasmon_eV": 16.97, "interband_onset_eV": null, "reflectance_percent": {"450 nm": 26, "550 nm": 51, "633 nm": 65, "650 nm": 66}, "permittivity_at_633_nm": {"ε1": -3.7, "ε2": 2.7}, "dip_in_reflectance": {"wavelength_nm": 450, "reflectance_percent": 26}, "interband_ε2": {"0.5 eV": 24, "0.75 eV": 32, "1 eV": 16, "1.25 eV": 7.3, "1.5 eV": 4.4, "2 eV": 2.1, "3 eV": 6.7, "5 eV": 12}, "plasmonic_quality_−ε1/ε2_at_633_nm": 1.4, "colour_CIELAB": {"L*": 76, "a*": 9, "b*": 28, "C*": 30}, "sunlight_absorbed_by_an_opaque_piece_percent": 42, "daylight_through_a_10_nm_film_percent": 57, "width_of_hyperbolic_range_eV": 2.01, "absorption_of_a_small_sphere_in_water_um2_per_um3": {"400 to 700 nm": 22, "700 to 1350 nm": 1.8}, "mean_interband_ε2_from_800_to_2500_nm": 17}, "ground_state": {"method": "r²SCAN+rVV10", "program": "dft", "energy_above_hull_meV_per_atom": 30, "magnetic_order": "none"}, "notes_on_the_results": {"notes": ["A reflectance is a flat surface's at normal incidence, and the colour is that of its mirror reflection in daylight. They and ε are means over polarisations. The film is free-standing, and the sunlight is AM1.5G. The sphere is far smaller than the wavelength, and a value for a range is a mean over photon energy. The dip is the lowest clear local minimum from 390 to 750 nm, and its place is only rough.", "The crystal is so anisotropic that the film is calculated from the whole tensor of ε, and not from its mean. The film's value is the daylight that passes through flat grains which are much wider than the wavelength, averaged over all their orientations, for unpolarised light that falls face on. A single crystal 10 nm thick would pass 46 to 66%, depending on its orientation. A film whose grains are far smaller than its thickness would pass 56%, by Bruggeman's effective medium. We haven't tested either model of the grains against a measured film, and grains of a size between them can give a value outside both.", "The free electrons' plasma energy is 6.09 eV (7.3 along a, 0.6 along b and 7.6 along c). The plasmon is given for light polarised along c, where the crystal conducts best. That polarisation's ε₁ first rises through zero at 2.53 eV, but with an ε₂ of 4.6 that is too damped to count as a plasmon. With such a loss a zero counts only if its width is under a fifth of its energy, and this one's width is 1.24 eV. The lowest zero that is sharp, or has little loss, is the plasmon at 16.97 eV.", "Up to 8 eV, the mean ε₂ of the transitions between bands has local peaks of 31 at 0.7 eV and 13 at 4.6 eV. For light polarised along c, the ε₂ of the transitions between bands is already over 1 at 0.3 eV, the lowest energy that is looked at, so no onset is given. A clear window, in which it stays under 1 just above the plasmon, is looked for only where the plasmon lies under 5 eV.", "At 633 nm, by axis, ε is −10 + 3.5i along a, 9.7 + 1.4i along b and −11 + 3.3i along c. Depending on the polarisation, it reflects 83% along a, 27% along b and 85% along c, a contrast of 59 points by the unrounded values.", "Between 0.5 and 5 eV, a small sphere of it in water absorbs with its most prominent peak at 2.28 eV, where its cross-section for each volume is 56 μm² per μm³ and ε is −3.6 + 2.9i for the polarisation that absorbs most. The sphere's plasmon needs ε₁ near −3.5 and a small ε₂.", "From 0.3 eV, the lowest energy that is looked at, to 2.31 eV the crystal is hyperbolic: ε₁ is negative for one polarisation and positive for another, and in both larger in size than ε₂. The loss matters least at 1.60 eV, where ε is −20 + 6.2i along a, 9.0 + 1.7i along b and −22 + 5.8i along c. Its upper end is set by the negative ε₁, and just beyond it ε is −2.9 + 3.0i along a."]}, "run_times": {"this_property": ["r²SCAN+rVV10 single point with independent-particle optics (8 atoms, 240 k-points, 74 empty bands): 65 min on 4 vCPUs (AMD EPYC)."]}}